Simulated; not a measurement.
{"formula": "Ba3(AsO4)2", "space_group": "R-3m", "property": "point defect", "of": {"defect": "Gd on Ba's site", "site": ["Ba", "3a", 0, 0, 0]}, "method": {"name": "r²SCAN supercell at one k-point, searched from several starting structures in PBEsol, relaxed in VASP, given its energies by single points in our DFT code, corrected for its size, and set against HSE06's band edges, with the 4f electrons of Gd held in the core, as many as Gd³⁺ has, but only in VASP", "program": "VASP 6.6.1 for the supercells' structures, with our DFT code for their energies, our DFT code for the band edges and the permittivity, and pydefect 0.10.1 for the correction", "known_error": "This sort of defect wasn't checked systematically, but donors' levels deeper than 0.1 eV were 0.4 eV from measured ones on average, and anion vacancies' 0.6 eV; any level at which the 4f shell of Gd gains or loses an electron is missing, and so is any charge that needs one; formation energies were 0.5 eV off for Schottky and Frenkel pairs, nearly all in halides, and a like calculation of neutral oxygen vacancies was 0.8 eV off. All those tests but the oxygen vacancies' had VASP's energies for the supercells, and not our DFT code's. The cells weren't relaxed again in our DFT code, which would usually change the energies only slightly."}, "notes": ["This Gd has its usual valence at a charge of +1, so at −1 the last electrons may be trapped on the host's atoms beside it. Only the nearest neighbours are listed, so longer bonds may be left out. HSE06 often makes so wide a gap too narrow, by a few tenths of an eV or, in the widest, by over 2 eV, so levels may lie further from one edge or both than is given, and one just inside the true gap may be missed. The edges' error also passes into the formation energies of charged states, and of those with a shallow or localised carrier.", "The remaining notes are on the crystal's structure and ground state.", "The gap in r²SCAN is typically 20 to 30% too narrow, by our tests."], "structure": {"cell": {"a": 5.783, "c": 21.291}, "sites": [["Ba", "3a", 0, 0, 0], ["Ba", "6c", 0, 0, 0.2061], ["As", "6c", 0, 0, 0.4071], ["O", "6c", 0, 0, 0.3279], ["O", "18h", 0.1595, 0.8405, 0.5659]], "relaxed_in": "r²SCAN", "starting_structure": "a measured one from the Crystallography Open Database"}, "values": {"host_band_gap_eV": 6.28, "stable_charges": [1, -1], "transition_levels": [{"charges": "+1/-1", "above_valence_band_eV": 4.34, "below_conduction_band_eV": 1.94}], "formation_energy_with_fermi_level_at_valence_band_top_eV": {"+1": -2.29, "0": 2.75, "-1": 6.41}, "formation_energy_with_fermi_level_in_mid_gap_eV": 0.86, "growth_for_these_energies": {"favours_the_defect": "most", "chemical_potentials_from_elements_at_0_K_eV": {"Gd": -5.64, "Ba": -4.43}, "in_equilibrium_with": ["elemental As", "solid Gd₂O₃ from the Materials Project", "solid GdAsO₄ from the Materials Project"]}}, "ground_state": {"method": "r²SCAN", "program": "our DFT code", "energy_above_hull_meV_per_atom": 0, "magnetic_order": "none"}, "notes_on_the_results": {"notes": ["Charges from +1 to −1 were calculated, in a supercell of 52 atoms whose images lie 9.7 Å apart. There, at one mean-value k-point, away from Γ, VASP relaxed 14 defect structures with PBEsol, and then, with r²SCAN, the best at each charge that the defect held. A relaxation stops, often at its first step in the second functional, once it is predicted to gain under 4 meV more in the first or 8 meV in the second, and that gain is counted. One that runs out of steps may have up to 50 meV left. The size correction (after Kumagai and Oba) uses a static permittivity of 10 to 23 by axis. Of two sites it is on the one that is lowest at a charge of +1, by 0.13 eV in PBEsol. Its other charges were started only there, and on another site its levels may differ.", "Aligned by the mean electrostatic potential, HSE06's valence-band top lies 0.82 eV below r²SCAN's, and its conduction-band bottom 0.34 eV above r²SCAN's, whose gap is 5.12 eV with the supercell's settings. Unless it is said below, a deep level stays put while those edges move, so its depth changes by that edge's shift.", "The formation energies and levels are from single points in our DFT code with r²SCAN, at the same k-point, on the structures that VASP relaxed: the perfect cell's and the defect's at charges of +1, 0 and −1. The elements' energies are our DFT code's too, as the chemical potentials are. The structures, the spins and the orbitals that decide which states count are VASP's. So are r²SCAN's own gap and band edges above. In our DFT code, Gd's seven 4f electrons are in the valence, with their spins parallel to any others.", "The level (+1/−1) takes more than one electron at once (negative U), and there the charge 0 lies 0.69 eV higher.", "At a charge of +1, it has 8 O at 2.46 to 2.61 Å, where Ba had 12 O at 2.76 to 3.34 Å (of which 4 O are now 3.65 to 4.04 Å away), and lies 0.4 Å off the site. At a charge of −1, it has 8 O at 2.27 to 3.22 Å, where Ba had 12 O at 2.76 to 3.34 Å (of which 4 O are now 3.67 to 4.04 Å away), and lies 0.5 Å off the site, and one O atom has moved 1.7 Å off its site.", "At a charge of −1 at least one starting structure didn't settle, or rearranged the whole cell, and is left out. In VASP the 4f electrons of Gd are held in the core, so any band edge, level or trapping that they would bring is left out.", "O₂ is taken as no richer than at 1000 K and 1 bar, and all else is at 0 K. With the Fermi level less than 2.29 eV above the valence-band top its energy is below zero, so it would form until it had pushed the Fermi level back."]}, "run_times": {"this_property": ["Our DFT code, r²SCAN single point, 5 runs: from 7 s (13 atoms, 4×4×4 k-mesh) to 54 s (52 atoms, 1 k-point, spin-polarised, charged cell) on 4 vCPUs, summing to 2.8 min.", "Our DFT code, HSE06 single point with band energies (13 atoms, 25 k-points, bands at 1 k-point): 20 s on 16 vCPUs (AMD EPYC).", "Our DFT code, r²SCAN single point with band energies (13 atoms, 108 k-points, bands at 4 k-points): 11 s on 4 vCPUs (AMD EPYC).", "Our DFT code, r²SCAN DFPT Γ-point phonons, permittivity and Born charges with their ground state (13 atoms, 4×4×4 k-mesh, further k-points of its own for the field's response): 24 s on 16 vCPUs (AMD EPYC).", "pydefect, finite-size charge corrections, 12 runs: 2 to 3 s each on 4 vCPUs, summing to 26 s.", "Its runs, timed or not, include those on the perfect crystal, and any on an element, but not those behind its hull of competing phases."]}}